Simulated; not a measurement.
{"formula": "Na2ScInO4", "space_group": "P2/m", "property": "orbital make-up of the electronic states", "method": {"name": "r²SCAN, with Löwdin's projections of the states", "program": "our DFT code", "known_error": "In our tests on 61 crystals, our DFT code and VASP agreed within 0.05 eV on a centre and 1 point on a share nine times in ten, but another choice of orbitals often changes a share by 10 to 60% of itself, and typically moves a centre by 0.1 eV, or by 0.3 for an early metal's d and 0.7 for a metal's p."}, "notes": ["Our DFT code projects the states on free atoms' orbitals, made orthogonal by Löwdin's method, and our own script averages over energy, so counts and shares are approximate.", "A shell's centre is the mean energy of the middle 80% of its filled states, over all its element's atoms, and its marks are the means around their 10% and 90% points. Its count includes its share of the bonds, so a formally empty shell has one too.", "What a shell has below the lowest energy that is counted, as in the 2s bands of N, O and F, is left out, so its count can be short.", "Energies are from the valence-band top, and states are counted down to −12 eV, or −17 for In 5s. A shell may have gaps between its marks, so its centre is a mean and needn't be a level. Weight in a distant band can pull a mark far out, and the centre too.", "The shares of the highest filled and the lowest empty state are means over any states that are degenerate with them. Those within 0.3 eV can differ, since a flatter band nearby can outweigh that state.", "The d shell of Sc is wide enough to take in part of the neighbours' states, so its weight in the filled states can be too high.", "These states are calculated without spin–orbit coupling, which would split In 5p.", "The remaining notes are on the crystal's structure and ground state.", "The gap in r²SCAN is typically 20 to 30% too narrow, by our tests."], "caution": "Some of these results are doubtful; see the notes after them.", "structure": {"cell": {"a": 5.537, "b": 3.196, "c": 5.748, "beta": 108.99}, "sites": [["Na", "1a", 0, 0, 0], ["Na", "1e", 0.5, 0.5, 0], ["Sc", "1f", 0, 0.5, 0.5], ["In", "1g", 0.5, 0, 0.5], ["O", "2m", 0.227, 0, 0.7083], ["O", "2n", 0.2565, 0.5, 0.2878]], "relaxed_in": "r²SCAN", "starting_structure": "a calculated one from the Alexandria database"}, "values": {"filled_shells": {"Sc 3d": {"electrons_per_atom": 1.2, "centre_eV": -2.07, "lower_mark_eV": -3.8, "upper_mark_eV": -1.0}, "In 5s": {"electrons_per_atom": 0.6, "centre_eV": -4.39, "lower_mark_eV": -7.9, "upper_mark_eV": -3.7}, "In 5p": {"electrons_per_atom": 0.7, "centre_eV": -2.65, "lower_mark_eV": -3.3, "upper_mark_eV": -1.4}, "O 2p": {"electrons_per_atom": 5.1, "centre_eV": -1.47, "lower_mark_eV": -3.3, "upper_mark_eV": -0.3}}, "shares_within_0.3_eV_of_the_valence_band_top_percent": {"O 2p": 95, "Sc 3d": 1, "the rest": 4}, "shares_within_0.3_eV_of_the_conduction_band_bottom_percent": {"In 5s": 25, "O 2p": 10, "Sc 3d": 6, "the rest": 59}, "shares_of_the_highest_filled_state_percent": {"O 2p": 96, "the rest": 4}, "shares_of_the_lowest_empty_state_percent": {"In 5s": 25, "O 2p": 6, "Sc 3d": 6, "the rest": 63}}, "ground_state": {"method": "r²SCAN", "program": "our DFT code", "energy_above_hull_meV_per_atom": 22, "magnetic_order": "none"}, "notes_on_the_results": {"notes": ["The rest of the states lies in shells that aren't named, such as most elements' outer s, or in no orbital, as between the atoms. At the conduction-band bottom it is so large that the named shells are a poor description. Most metals' empty p shells aren't projected on, so their neighbours' counts and shares take in part of that weight."]}, "run_times": {"this_property": ["Our DFT code, r²SCAN single point with density of states (8 atoms, 200 k-points, 1,870-point k-mesh for the density of states): 11 s on 16 vCPUs (Intel Xeon)."]}}